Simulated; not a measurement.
{"formula": "Co2Ta2O7", "space_group": "C2/m", "property": "altermagnetism and spin splitting", "method": {"name": "r²SCAN+U (U = 2.3 eV on Co)", "program": "dft", "known_error": "Its classing of a given order agreed with a second analysis for all 137 antiferromagnets in our tests, so it is as sure as the calculated order and structure."}, "notes": ["The values leave out spin–orbit coupling.", "The remaining notes are on the crystal's structure and ground state.", "In our tests on oxides, the gap in r²SCAN with a U missed measured ones by 0.5 eV on average, and was about as often too wide as too narrow.", "r²SCAN+U can choose the wrong magnetic order, or give one to a crystal that really has none."], "values": {"is_altermagnet": false, "largest_spin_moment_within_a_sphere_μB": 2.59}, "structure": {"cell": {"a": 6.596, "b": 8.561, "c": 5.31, "beta": 100.41}, "sites": [["Co", "4g", 0, 0.3097, 0], ["Ta", "4i", 0.2579, 0, 0.3972], ["O", "2c", 0, 0, 0.5], ["O", "4i", 0.4403, 0, 0.7265], ["O", "8j", 0.2265, 0.1825, 0.2106]], "relaxed_in": "r²SCAN+U (U = 2.3 eV on Co)", "starting_structure": "a guess, made by putting other elements into a known structure and scaling its cell"}, "ground_state": {"method": "r²SCAN+U", "program": "dft", "energy_above_hull_meV_per_atom": 107, "magnetic_order": "antiferromagnetic"}, "notes_on_the_results": {"notes": ["In the calculated order, spins are parallel out to 3.26 Å, and opposed in all of the Co–Co pairs at 3.45 Å. The real crystal's pattern can be another.", "It isn't an altermagnet, since a translation takes one spin's atoms to the other's, which makes the two spins' bands the same at every k-point. None of the orders that were searched is one."]}}